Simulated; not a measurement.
{"formula": "Sr2YSbO6", "space_group": "R-3", "property": "surface energy and band edges", "of": {"face": "(1 1 -2 0)", "termination": "O, with O at 0.20 Å and O at 0.96 Å beneath it as cut"}, "method": {"name": "r²SCAN on a slab, with HSE06 for the band edges that are marked so", "program": "dft", "known_error": "In our tests on ten faces, ionisation energies were on average 0.4 eV off in HSE06 and 0.8 in r²SCAN, and up to 1.1 and 1.7 too low (MgO), and seven faces' affinities 0.3 and 0.4 eV off on average, and up to 0.9 and 1.2; the surface energy is untested."}, "notes": ["The band edges are the crystal's own, and leave out the face's states in the gap.", "The cut breaks 12.5 Sr–O (2.54 to 3.02 Å), 4.2 Sb–O (1.99 Å) and 4.2 Y–O (2.22 Å) bonds per nm², for the two new faces together.", "The slab is bare and stoichiometric. A learned potential (PET-OMat) chose its cut and starting positions, from which r²SCAN relaxed it, with its middle held. A reconstruction may have been missed.", "The values leave out spin–orbit coupling.", "The remaining notes are on the crystal's structure and ground state.", "The gap in r²SCAN is typically 20 to 30% too narrow, by our tests."], "caution": "The crystal's structure or ground state is in some doubt; see the notes after the results.", "structure": {"cell": {"a": 5.874, "c": 14.157}, "sites": [["Sr", "6c", 0, 0, 0.254], ["Y", "3a", 0, 0, 0], ["Sb", "3b", 0, 0, 0.5], ["O", "18f", 0.0233, 0.4427, 0.2471]], "relaxed_in": "r²SCAN", "starting_structure": "a calculated one from the Alexandria database", "slab": {"atoms": 60, "thickness_A": 17.6, "surface_cell": {"a": 5.81, "b": 8.26, "gamma": 90.9}}}, "values": {"surface_energy_J_per_m2": 1.32, "ionisation_energy_eV": 6.43, "electron_affinity_eV": 1.67, "ionisation_energy_hse06_eV": 7.16, "electron_affinity_hse06_eV": 1.44, "gap_at_face_eV": 3.01, "filled_surface_states_above_valence_top_eV": 0.54, "empty_surface_states_below_conduction_bottom_eV": 1.22, "tensile_surface_stress_averaged_over_directions_N_per_m": 0.6, "outer_atoms_move_out_from_slab_middle_A": {"O": -0.4}}, "ground_state": {"method": "r²SCAN", "program": "dft", "energy_above_hull_meV_per_atom": 7, "magnetic_order": "none"}, "notes_on_the_results": {"notes": ["The remaining notes are on the crystal's structure and ground state.", "The crystal lies 7 meV per atom above another structure of this formula, one from the Materials Project in space group P2_1/c."]}, "run_times": {"this_property": ["The learned potential PET-OMat, first guess at the structure, which DFT may not use (10 atoms): 9 s on 4 vCPUs (AMD EPYC).", "The learned potential PET-OMat, screening and relaxations of candidate slabs, 3 runs (at most 128 atoms): from 57 s (1 face) to 9.0 min (13 faces) on 16 vCPUs (Intel Xeon), summing to 11 min.", "r²SCAN single point, 9 runs (cell with vacuum): from 6 s (40 atoms, 6 k-points) to 80 s (50 atoms, 16 k-points) on 16 vCPUs, summing to 4.6 min.", "r²SCAN single point, 4 runs: from 16 s (10 atoms, 96 k-points) to 56 s (30 atoms, 9 k-points, cell with vacuum) on 4 vCPUs (Intel Xeon), summing to 1.8 min.", "r²SCAN relaxation in a fixed cell, 6 runs (cell with vacuum): from 27 s (40 atoms, 6 k-points, 5 steps) to 51 s (60 atoms, 6 k-points, 7 steps) on 16 vCPUs (Intel Xeon), summing to 3.9 min.", "r²SCAN single point with band energies, 3 runs (cell with vacuum): from 82 s (60 atoms, 12 k-points, bands at 29 k-points) to 1.9 min (50 atoms, 16 k-points, bands at 38 k-points) on 16 vCPUs (Intel Xeon), summing to 5.0 min.", "r²SCAN single point with band energies, 2 runs (10 atoms, bands at 1 k-point): 8 s (50 k-points) and 8 s (4×4×4 k-mesh) on 4 vCPUs (Intel Xeon).", "HSE06 single point with band energies (10 atoms, 50 k-points, bands at 4 k-points): 15 s on 16 vCPUs (AMD EPYC).", "HSE06 single point, 3 runs (cell with vacuum): from 59 s to 96 s (both of those: 40 atoms, 6 k-points) on 16 vCPUs (Intel Xeon), summing to 3.6 min.", "Together these used 7.8 vCPU-hours.", "These runs were for 3 cuts of its faces together."]}}